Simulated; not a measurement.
{"property": "binding of a point defect to a dislocation", "host": "SiC", "host_structure": "4H", "dislocation": "threading edge (a-type) dislocation", "burgers_vector": "1/3⟨11-20⟩, 3.08 Å long", "line": "[0001]", "glide_plane": "{1-100}", "form": "a bonding from a further search", "defect": "interstitial Li", "series": ["Interstitials at the threading edge (a-type) dislocation in 4H-SiC, by defect", "Interstitial Li at the dislocations of 4H-SiC, by dislocation"], "definition": "The defect's energy in the perfect crystal less that at its best place found at the core, each over the same cell without it, so that a positive value means attraction. The defect is defined by the atoms added and removed, and may take any shape. The main value has the Fermi level at the middle of each method's own gap, and on each side the charge that HSE06 makes stable there, among those found. The cores' own bands keep their filling.", "cell": "A periodic cell of 480 atoms, 10.1 Å long along the line, has two straight dislocations of opposite sign. Each lies 14 Å from the nearest other, and the cell was strained to cancel its mean stress, except along the line. One dislocation takes the defect.", "method": "Plane-wave PAW DFT in our DFT code, at 0 K, with no vibrations or spin–orbit coupling. Every run has a cutoff of 330 eV (the middle of its fade, and below the program's default for many elements) and Gaussian smearing of 0.01 eV. r²SCAN relaxed the structures, at its own lattice. The values in HSE06 and a dielectric-dependent r²SCAN hybrid (15.1% exact exchange, which is 1/ε∞ in r²SCAN) are single points on those. Each supercell's energy follows our DFT code's search for lower electronic states, magnetic ones included. The reference is a perfect supercell of 480 atoms with the same length along the line. Forces are under 0.02 eV/Å, at the k-point (¼, ¼, ¼). Charged cells have Kumagai and Oba's correction, with r²SCAN's static permittivity (a mean of 10.0), and the two cells are aligned by the potential at the atoms farthest from the cores. A charge counts only where our own test finds its carriers bound to the defect, and not spread through the cell or along a core. A carrier that only a hybrid's own relaxation would trap is missed.", "search": "At the core the learned potential PET-MAD made 96 relaxations, from unlike hollows and other places and from random leaps. At each charge of the main search another learned potential relaxed 76 starts. In 280 more in all, the interstitial had changed places with a near atom. DFT relaxed 30 structures: the lowest of those, and at other charges its own lowest and some with a bond opened. The perfect crystal was searched likewise, with 6 in DFT.", "known_errors": "This kind of calculation missed its small check against measurements. In Si, r²SCAN binds neutral O 44% and neutral B 90% more strongly than measured, and neutral Au 53% more weakly, though measurements average over sites. A weaker check of sites, mostly against images of nitride alloys, passed with 9 of 10: in eight cases in GaN, AlN and diamond (four from one experiment) r²SCAN puts the solute on the observed side of the core, as its size alone would, and in GaN it picks the dislocation that gathers more Al, but not the one that gathers more Mg. Binding energies in other hosts, and the charge levels, are unchecked. In 15 repeats, a cell with 1.8 times the atoms changed r²SCAN's binding by 0.025 eV (3%) on average, and by up to 0.08 eV (20%) for a charged dopant in GaAs. In 5, a longer line changed it by 0.016 eV (1%) on average. In 29 random cases, two searches from different seeds, one twice as wide and neither with exchanges of atoms, gave main values within 0.05 eV in 25. For a vacancy and an interstitial in SiC they differed by 0.6 and 0.7 eV (19 and 66%). In 6 cases the energy at some charge differed by over 0.1 eV, so the other charges and the levels are less sure. On 67 bindings in 14 semiconductors, r²SCAN in VASP differed by 0.024 eV (2%) on average, and at most by 0.18 eV (43%), for Cu in InP. That leaves out five in which VASP ended in another spin state, and those in which it gave no value. In 58 tests of r²SCAN, PBEsol and RPBE on small cells, these settings gave forces within 0.5% of those at 600 eV with the default cores.", "doubts": ["Some of these results are doubtful; see the notes after them."], "charge": {"at_the_core": -1, "in_the_perfect_crystal": 1}, "binding_energy_eV": {"r²SCAN": 3.01, "HSE06": 2.67, "dielectric-dependent r²SCAN hybrid": 2.92}, "agreement": "All find attraction. They span 0.34 eV, or 12% of their mean size.", "by_charge": {"+3": {"r²SCAN at the core": "changes the other dislocation's bonds, probably by passing carriers to it", "r²SCAN in the perfect crystal": "leaves holes in a band"}, "+2": {"r²SCAN at the core": "4 C + 3 Si at 2.02–2.51 Å, 1.0 μB, but not stable while the clean core is neutral, so the core itself may hold these carriers", "r²SCAN in the perfect crystal": "not calculated"}, "+1": {"r²SCAN at the core": "3 C at 1.96–2.44 Å, 0.0 μB", "r²SCAN in the perfect crystal": "4 C + 6 Si at 1.89–2.27 Å, 0.0 μB", "binding_eV": {"r²SCAN": 2.32, "HSE06": 2.3}}, "0": {"r²SCAN at the core": "2 C at 1.95–2.08 Å, 1.0 μB", "r²SCAN in the perfect crystal": "leaves electrons in a band"}, "−1": {"r²SCAN at the core": "3 C + 1 Si at 2.05–2.56 Å, 0.0 μB", "r²SCAN in the perfect crystal": "leaves electrons in a band"}, "−2": {"r²SCAN at the core": "3 C + 1 Si at 2.08–2.46 Å, 1.0 μB, but not stable while the clean core is neutral, so the core itself may hold these carriers", "r²SCAN in the perfect crystal": "not calculated"}, "−3": {"r²SCAN at the core": "probably leaves carriers on the other dislocation", "r²SCAN in the perfect crystal": "not calculated"}}, "charge_levels": {"about": "Transitions between the charges that count, in eV above the perfect crystal's valence edge, so with no shallow, hydrogen-like ones. HSE06 has only the charges that r²SCAN makes stable, or nearly so, in or near its gap, at the core or in the crystal. The core's are given only within the window in which the clean core stays neutral, as judged by the clean array's bands and by opening or forming a bond to trap two carriers, with like trials of one. Here it's narrowed by a deeper trap, which separate runs found by relaxing a guest's charged form without the guest.", "r²SCAN": {"crystal's_gap": 2.61, "in_the_perfect_crystal": "none found", "window": [0.69, 1.22], "at_the_core": {"+1/−1": 0.96}, "binding_eV_with_the_Fermi_level_at_the_window's_ends": [2.32, 2.84]}, "HSE06": {"crystal's_gap": 3.14, "in_the_perfect_crystal": "none found", "window": [0.97, 1.71], "at_the_core": {"+1/−1": 1.38}, "binding_eV_with_the_Fermi_level_at_the_window's_ends": [2.3, 2.95]}}, "by_place": {"about": "r²SCAN's binding at each unlike place that it relaxed, with the charge +1 there and in the perfect crystal.", "columns": ["x from the core's middle (Å)", "y", "the clean site's volume (% over the crystal's)", "nearest atoms", "binding (eV)"], "rows": [[0.2, 0.2, 16.2, "3 C at 1.96–2.44 Å", 2.32], [-0.5, 0.1, 26.7, "3 C + 3 Si at 2.08–2.54 Å", 2.13], [0.4, -0.6, 15.7, "3 C + 1 Si at 1.95–2.42 Å", 1.98], [-1.0, -1.5, 14.2, "4 C + 2 Si at 1.94–2.39 Å", 1.55], [0.3, 0.4, 13.5, "3 C + 3 Si at 2.01–2.50 Å", 1.13]]}, "structures_in_r²SCAN": {"about": "Of the main states. Atoms are given in Å from the guest, with z along the line, and at the core y normal to {1-100}. The crystal's nearest neighbours are 1.89 Å apart. An interstitial's clean site is the six nearest atoms of the clean cell. A Löwdin charge depends on its basis, and suits only a comparison of the two places.", "clean_core": {"period_ang": 10.08, "in_10.08_ang_of_line": {"rings_of_3_4_5_or_7_atoms": {"4": 1, "5": 2, "7": 2}, "atoms_without_their_four_usual_neighbours": {"C bonded to 1 C and 3 Si": 2, "C bonded to 3 Si": 3, "Si bonded to 3 C": 3, "Si bonded to 3 C and 1 Si": 2}}, "shortest_and_longest_bonds_ang": {"Si–C": [1.74, 2.07], "Si–Si": [2.21, 2.21], "C–C": [1.63, 1.63]}, "least_and_greatest_bond_angle_deg": [81, 135]}, "at_the_core": {"ang_from_the_core's_middle": 1.3, "side": "away from the extra half-plane (stretched)", "clean_site's_Voronoi_volume_percent_over_the_crystal's": 17.3, "electron's_potential_energy_at_the_clean_site_over_the_far_atoms'_eV": -0.28, "nearest_atoms": "3 C + 1 Si at 2.05–2.56 Å", "host_atoms_that_moved_over_0.3_bonds": 1, "Lowdin_charge_e": 0.72, "moment_added_to_the_cell_muB": 0.0, "charge_correction_eV": 0.07, "atoms": ["Li 0.00 0.00 0.00", "C -0.44 -1.93 -0.52", "C 1.81 1.01 -0.54", "C 0.26 -0.05 2.16", "Si -0.98 1.11 2.08", "Si 1.13 -2.72 0.12", "Si -0.45 -1.75 -2.34", "Si 1.60 0.92 -2.34", "C -2.80 1.09 -0.45", "Si -0.61 2.97 0.11", "Si 3.13 -0.07 0.11", "Si -0.30 -1.76 2.66", "Si 1.84 0.85 2.62", "Si -2.01 -2.67 0.12", "C 1.26 -0.88 -2.99"]}, "in_the_perfect_crystal": {"nearest_atoms": "4 C + 6 Si at 1.89–2.27 Å", "host_atoms_that_moved_over_0.3_bonds": 0, "Lowdin_charge_e": 0.79, "moment_added_to_the_cell_muB": 0.0, "charge_correction_eV": 0.08, "atoms": ["Li 0.00 0.00 0.00", "C 0.00 0.00 -1.89", "C 0.00 1.78 0.63", "C 1.54 -0.89 0.63", "C -1.54 -0.89 0.63", "Si 1.60 0.92 1.31", "Si 0.00 -1.85 1.31", "Si -1.60 0.92 1.31", "Si 0.00 1.85 -1.31", "Si 1.60 -0.92 -1.31", "Si -1.60 -0.92 -1.31"]}}, "notes_on_the_results": {"doubts": ["With the guest taken out again, the dislocation relaxed up to 1.02 eV below the clean cell in r²SCAN. In every method such a fall is taken off the binding of each state whose core has changed in that way, which the main one's hasn't. A state that is only about halfway there is unsure by the whole fall, and a level includes any difference between its two charges' falls.", "In r²SCAN the clean cell would itself take up charge at that Fermi level, so the neutral line isn't the true reference there.", "The cell's two cores are bonded differently, and the defect's has more dangling bonds than the other, so a better rebuilt core would probably bind less."]}, "run_times": ["r²SCAN relaxation of the host alone in the dipole's cell, with a search for lower electronic states, in our DFT code (480 atoms): 604 s on 16 vCPUs (AMD EPYC).", "a search of a defect's sites and shapes, with the learned potential PET-MAD, 2 runs (480 atoms): 396 to 753 s each on 16 vCPUs (AMD EPYC).", "r²SCAN relaxation of the defect in the dipole's cell, with a search for lower electronic states, in our DFT code, 30 runs (481 atoms): 17 to 74 s each on one H100.", "relaxations with a learned potential, and not DFT, 17 runs (481 atoms): 6 to 23 s each on one shared H100.", "r²SCAN relaxation of the host after the guest has left, in the dipole's cell, with a search for lower electronic states, in our DFT code, 7 runs (480 atoms): 16 to 58 s each on one H100.", "HSE06 single point of the defect in the dipole's cell, with a search for lower electronic states, in our DFT code, 5 runs (481 atoms): 24 to 28 s each on one H100.", "HSE06 single point of the host alone in the dipole's cell, with a search for lower electronic states, in our DFT code (480 atoms): 24 s on one H200.", "HSE06 single point of the host after the guest has left, in the dipole's cell, with a search for lower electronic states, in our DFT code (480 atoms): 23 s on one H100.", "r²SCAN relaxation of carriers that the clean core traps, in the dipole's cell, with a search for lower electronic states, in our DFT code, 13 runs (480 atoms): 650 to 3,974 s each on 16 vCPUs (AMD EPYC, Intel Xeon).", "HSE06 single point of carriers that the clean core traps, in the dipole's cell, with a search for lower electronic states, in our DFT code, 2 runs (480 atoms): 26 to 27 s each on one H200.", "HSE06 single point of carriers that the clean core traps, in the dipole's cell, with a search for lower electronic states, in our DFT code, 4 runs (480 atoms): 965 to 1,802 s each on 16 vCPUs (AMD EPYC, AMD EPYC 9755, Intel Xeon).", "r²SCAN relaxation of the host after the guest has left, in the dipole's cell, with a search for lower electronic states, in our DFT code (480 atoms): 831 s on 16 vCPUs (Intel Xeon).", "dielectric-dependent r²SCAN hybrid single point of the defect in the dipole's cell, with a search for lower electronic states, in our DFT code (481 atoms): 43 s on one H100.", "dielectric-dependent r²SCAN hybrid single point of the host alone in the dipole's cell, with a search for lower electronic states, in our DFT code (480 atoms): 31 s on one H200.", "r²SCAN relaxation of the host alone in the perfect supercell, with a search for lower electronic states, in our DFT code (480 atoms): 204 s on 16 vCPUs (AMD EPYC).", "r²SCAN relaxation of the defect in the perfect supercell, with a search for lower electronic states, in our DFT code, 6 runs (481 atoms): 15 to 25 s each on one H100.", "HSE06 single point of the defect in the perfect supercell, with a search for lower electronic states, in our DFT code (481 atoms): 24 s on one H100.", "HSE06 single point of the host alone in the perfect supercell, with a search for lower electronic states, in our DFT code (480 atoms): 27 s on one H100.", "dielectric-dependent r²SCAN hybrid single point of the defect in the perfect supercell, with a search for lower electronic states, in our DFT code (481 atoms): 30 s on one H100.", "dielectric-dependent r²SCAN hybrid single point of the host alone in the perfect supercell, with a search for lower electronic states, in our DFT code (480 atoms): 33 s on one H100."]}